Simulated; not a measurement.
{"formula": "Sb2Te2Se", "space_group": "R-3m", "property": "relaxed structure and ground state", "method": {"name": "optB88-vdW", "program": "VASP 6.6.1", "in_general": "The crystal is relaxed with density functional theory in VASP, a plane-wave PAW code, using optB88-vdW, a nonlocal van der Waals functional, with spin. DFT starts from a learned potential's guess (PET-MAD or PET-OMat) where that lies near the starting structure, and from the starting structure too where the guess goes far. A few collinear magnetic orders are tried wherever a moment survives, and the relaxation keeps the starting symmetry unless such an order lowers it. All this is at 0 K, for perfectly ordered crystals, without zero-point energy, spin–orbit coupling or a Hubbard U. VASP gives the energies, forces and stresses, and our own optimiser moves the atoms and the cell, with the stress corrected for the finite cutoff."}, "values": {"volume_Å3_per_atom": 31.67, "density_g_per_cm3": 6.06, "formation_energy_eV_per_atom": -0.185, "band_gap_eV": 0.0, "magnetic_order": "none"}, "structure": {"cell": {"a": 4.258, "c": 30.262}, "sites": [["Sb", "6c", 0, 0, 0.3931], ["Te", "6c", 0, 0, 0.2157], ["Se", "3a", 0, 0, 0]], "relaxed_in": "optB88-vdW", "starting_structure": "a measured one from the Crystallography Open Database", "before_relaxation": {"space_group": "R-3m", "cell": {"a": 4.188, "c": 29.937}, "sites": [["Sb", "6c", 0, 0, 0.3942], ["Te", "6c", 0, 0, 0.2146], ["Se", "3a", 0, 0, 0]]}}, "measured": ["Measured at 302 K: a = 4.188 Å and c = 29.937 Å (Anderson and Krause, Acta Crystallographica B, 1974; COD 9007591). The relaxed volume is 4.5% larger. In the measured cell, the relaxed fractional coordinates put every atom within 0.04 Å of its measured place."], "notes_on_the_results": {"notes": ["Relaxed Sb₂Te₂Se: space group R-3m, 5 atoms in the primitive cell, 31.67 Å³ per atom, 6.06 g/cm³", "Neighbours: Sb has 3 Te at 3.02 Å and 3 Se at 3.05 Å [SbTe₃Se₃ octahedron]. Te has 3 Sb at 3.02 Å. Se has 6 Sb at 3.05 Å.", "The strongest bonds, judged by their lengths, form layers, and the shortest contact between those is Te–Te at 3.86 Å.", "DFT ends in this structure both from the starting structure and from a learned potential's guess.", "Formation energy: −0.185 eV per atom, from rhombohedral Sb (space group R-3m), trigonal Te (space group P3_121) and trigonal Se (space group P3_121).", "Magnetism: no moments survive from a start with parallel spins.", "Band gap (optB88-vdW): none, or under 0.05 eV, as the valence and conduction bands touch or nearly do. They are at most 0.03 eV apart, and the search goes no further. The density of states at the Fermi level, averaged over about 0.1 eV, is under 0.02 per eV per atom."]}, "run_times": {"this_calculation": ["VASP, optB88-vdW single point, 2 runs (5 atoms, 49 k-points, spin-polarised, light settings): 22 to 57 s each on 16 vCPUs (AMD EPYC).", "The learned potential PET-OMat, finite-difference Hessian to precondition DFT's relaxation, 5 runs (5 atoms): 9 to 10 s each on 4 vCPUs (AMD EPYC), summing to 48 s.", "VASP, optB88-vdW relaxation, 5 runs (5 atoms): from 66 s (49 k-points, 4 steps) to 2.1 min (392 k-points, 4 steps) on 16 vCPUs, summing to 8.5 min.", "VASP, optB88-vdW single point with band energies (5 atoms, 392 k-points, bands at 472 k-points): 2.5 min on 16 vCPUs (AMD EPYC).", "Together these used 3.3 vCPU-hours."]}}